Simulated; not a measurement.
{"formula": "Sc3RhC4", "space_group": "C2/m", "property": "surface energy and work function", "of": {"face": "(1 1 0)", "termination": "C, with Sc at 0.68 Å, C at 0.78 Å and Sc at 0.94 Å beneath it as cut"}, "method": {"name": "r²SCAN on a slab", "program": "dft", "known_error": "In our r²SCAN tests, work functions were 0.2 eV too low on average and up to 0.7 (37 faces of 16 crystals), and five elements' mean surface energies within 21% of measurement; compounds' are untested."}, "notes": ["The surface stress is rough: in our test on one face of a metal, it went from 0.8 to 1.9 N/m with the mesh and the thickness.", "The cut breaks 21.3 Sc–C (2.38 to 2.46 Å), 18.7 Sc–Sc (3.15 to 3.40 Å), 10.7 Sc–Rh (2.82 to 2.95 Å) and 5.3 Rh–C (2.19 Å) bonds per nm², for the two new faces together.", "The slab is bare and stoichiometric. A learned potential (PET-OMat) chose its cut and starting positions, from which r²SCAN relaxed it. A reconstruction may have been missed, and no other thickness was tried."], "values": {"surface_energy_J_per_m2": 1.56, "work_function_eV": 3.54, "tensile_surface_stress_averaged_over_directions_N_per_m": 1.1, "outer_atoms_move_out_from_slab_middle_A": {"C": -0.35}}, "structure": {"cell": {"a": 5.606, "b": 12.25, "c": 5.605, "beta": 105.58}, "sites": [["Sc", "4g", 0, 0.1886, 0], ["Sc", "4h", 0, 0.3103, 0.5], ["Sc", "4i", 0.2399, 0, 0.7605], ["Rh", "4i", 0.2705, 0, 0.2708], ["C", "8j", 0.0785, 0.1286, 0.418], ["C", "8j", 0.0817, 0.3708, 0.9216]], "relaxed_in": "r²SCAN", "starting_structure": "a measured one from the Crystallography Open Database", "slab": {"atoms": 48, "thickness_A": 14.8, "surface_cell": {"a": 5.61, "b": 6.74, "gamma": 96.4}}}, "ground_state": {"method": "r²SCAN", "program": "dft", "energy_above_hull_meV_per_atom": 0, "magnetic_order": "none"}, "notes_on_the_results": {"notes": ["Another cut of this face gives 1.56 J/m²."]}, "run_times": {"this_property": ["The learned potential PET-OMat, first guess at the structure, which DFT may not use (16 atoms): 8 s on 4 vCPUs (Intel Xeon).", "The learned potential PET-OMat, screening and relaxations of candidate slabs, 3 runs (at most 112 atoms): from 54 s (1 face) to 8.3 min (15 faces) on 16 vCPUs (AMD EPYC), summing to 10 min.", "r²SCAN relaxation in a fixed cell, 2 runs (cell with vacuum): 56 s (48 atoms, 42 k-points, 7 steps) and 63 s (32 atoms, 49 k-points, 6 steps) on 16 vCPUs.", "r²SCAN relaxation in a fixed cell, 2 runs (cell with vacuum): 5 s (32 atoms, 49 k-points, 6 steps) and 6 s (48 atoms, 42 k-points, 8 steps) on one H100 GPU.", "r²SCAN relaxation in a fixed cell (32 atoms, 49 k-points, cell with vacuum, 8 steps): 2.7 min on 4 vCPUs (Intel Xeon 6975P-C).", "r²SCAN single point, 3 runs (cell with vacuum): from 62 s to 94 s (both of those: 48 atoms, 90 k-points) on 16 vCPUs, summing to 3.8 min.", "r²SCAN single point, 4 runs: from 1.7 min (16 atoms, 1,100 k-points) to 4.2 min (32 atoms, 100 k-points, cell with vacuum) on 4 vCPUs, summing to 12 min.", "r²SCAN single point (16 atoms, 1,300 k-points): 3 s on one H100 GPU.", "Together these used 5.3 vCPU-hours and 14 s of an H100.", "These runs were for 5 cuts of its faces together."]}}